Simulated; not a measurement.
{"formula": "Ba2Au3InGe4", "space_group": "P-4m2", "property": "Mössbauer parameters", "of": {"nucleus": "197Au"}, "method": {"name": "r²SCAN", "program": "our DFT code", "known_error": "Those of linear gold(I) were 11 to 38% too small, and those of square-planar gold(III) up to 1.9 mm/s off, most of all where the measured one is near zero."}, "notes": ["Spin–orbit coupling is left out, which can move the gradients at and beside Au and In. In our tests it moved some heavy elements' by next to nothing, and Bi's in Bi₂Se₃ by over half.", "The line was fitted to shifts from −1.47 to +2.45 mm/s, so one outside that range may be further off."], "values": {"sites": {"Au1": {"isomer_shift_mm_per_s": null, "quadrupole_splitting_mm_per_s": -1.14, "Vzz_1e21_V_per_m2": -10.7, "asymmetry": 0, "Vzz_axis": "along c"}, "Au2": {"isomer_shift_mm_per_s": null, "quadrupole_splitting_mm_per_s": -0.52, "Vzz_1e21_V_per_m2": -4.92, "asymmetry": 0.06, "Vzz_axis": "along c (towards a neighbouring Ge)"}}}, "structure": {"cell": {"a": 4.618, "c": 10.96}, "sites": [["Ba", "2g", 0, 0.5, 0.2582], ["Au", "1a", 0, 0, 0], ["Au", "2g", 0, 0.5, 0.6187], ["In", "1b", 0.5, 0.5, 0], ["Ge", "1c", 0.5, 0.5, 0.5], ["Ge", "1d", 0, 0, 0.5], ["Ge", "2g", 0, 0.5, 0.8572]], "relaxed_in": "r²SCAN", "starting_structure": "a calculated one from the Alexandria database"}, "ground_state": {"method": "r²SCAN", "program": "our DFT code", "energy_above_hull_meV_per_atom": 17, "magnetic_order": "none"}, "repeats": [{"of": "a Mössbauer calculation", "report": ["Where the record gives no value, any figure that this repeat has for it isn't a value either.", "Mössbauer parameters of ¹⁹⁷Au, by VASP in r²SCAN, for the crystal at rest and without moments. Every atom is held where it was in our DFT code's calculation of the quadrupole splitting.", "Au1: quadrupole splitting −1.16 mm/s, from Vzz = −11.0 along c and η = 0.", "Au2: quadrupole splitting −0.58 mm/s, from Vzz = −5.46 along c (towards a neighbouring Ge) and η = 0.05.", "The isomer shift isn't repeated, since VASP gives no density at a nucleus.", "Vzz is in 10²¹ V/m², and the splitting is for Q = +547 mb.", "Spin–orbit coupling is left out, which can move the gradients at and beside Au and In.", "The number of sites follows from the structure, which the repeat holds, so it isn't checked.", "In our repeats of about 150 crystals, VASP's gradients of over 10²¹ V/m² at Os to Hg differed in size from those of our DFT code by a median 19%, and were the larger four times in five."]}], "notes_on_the_results": {"notes": ["The parameters are for atoms at rest. Velocities are for the γ ray of 77.3 keV. The splitting has the sign of eQVzz, for the ground level's tabulated quadrupole moment Q of +547 mb (Stone, IAEA, INDC(NDS)-0833, 2021). A site's number counts its element's sites in the structure's order.", "At Au1 the isomer shift comes out as +2.16 mm/s.", "At Au2 the isomer shift comes out as +3.53 mm/s.", "By Löwdin's projections in our DFT code, Au1's d orbitals hold 9.64 electrons, and dxy + dx²−y² − (dxz + dyz)/2 − dz² is +0.01, with z along the axis of Vzz; Au2's d orbitals hold 9.53 electrons, and dxy + dx²−y² − (dxz + dyz)/2 − dz² is −0.01, with z along the axis of Vzz. These counts move charge from anions to cations, so they compare only between sites with like neighbours, and to about 0.03 electron. A positive imbalance makes Vzz more positive, but uneven p orbitals, which aren't counted, often outweigh it.", "The isomer shift is against a source in Pt, from the density at the nucleus by a straight line that is fitted to the measured shifts of 12 sites. It misses those by nearly a fifth of their range, so the shift isn't given as a value."]}, "run_times": {"this_property": ["Our DFT code, r²SCAN single point with electric field gradients (10 atoms, 1,620 k-points): 2.4 min on 4 vCPUs (Intel Xeon).", "Our DFT code, r²SCAN single point with electric field gradients on a coarser k-mesh as a check (10 atoms, 784 k-points): 80 s on 4 vCPUs (Intel Xeon).", "Our DFT code, r²SCAN single point (10 atoms, 384 k-points): 50 s on 4 vCPUs (AMD EPYC).", "Together these used 18 vCPU-minutes."]}}